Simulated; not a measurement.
{"material": "amorphous SiO₂/largely crystalline HfO₂ with an oxide layer of 50% Be and 50% P", "family": "dipole layers between amorphous silica and largely crystalline hafnia", "design": {"dopant": "Be", "codopant": "P", "share": 50}, "added_cations_1e14_per_cm2": {"Be": 3.63, "P": 3.63}, "method": "Learned potentials made this structure. NEP89 quenched the two films, and PET-MAD relaxed them, and then, with every mass set to 25 u, melted the middle of the stack at 5000 K, held it at 3200 K for 4.5 ps, cooled it to 1400 K in 9 ps and then to 100 K, and relaxed it. r²SCAN at 500 eV (PAW, Γ point, dipole correction) then relaxed it for up to 12 steps, towards 0.12 eV/Å. Atoms tagged 0 stayed where the potentials put them, and those tagged 2 moved as one body. The undoped stacks' and crystalline oxides' values were calculated beforehand in the DFT code, with the same PAW files. A threshold shift is the vacuum step of a blank, which is the same stack with a layer of HfO₂, less this stack's. In trials with P alone, no chain of bonds joined the silica to the hafnia in 3 of 16 cells. The shift of such a cell is that of two separate faces with the oxide between them, and not of a bonded gate stack.", "check_against_measurements": "This method missed its check: for six elements, differences between mean shifts were 0.32 V off, where 0.25 was allowed and predicting no change gives 0.44. That supports a large change's direction, and not its size. The other quantities are unchecked. No measured shift was compared for Be. No measured shift was compared for P.", "limits": "There is no silicon channel, gate metal or fixed charge, and the layer was put at the interface by hand. The potentials have no explicit long-range electrostatics. PET-MAD's energies favour large dipoles more than r²SCAN's do, so it probably exaggerates differences between layers. The slab's free faces can set its gap. The melt's height is fixed by an assumed volume for each oxide, which the added thickness mostly repeats.", "note": "This is one small glass. Its step scatters from glass to glass by 0.6 to 1.2 V, depending on the layer, so only the mean of many is a prediction. A state's shares are as the DFT code divides it among the atoms, and another division would give other shares.", "zero_of_the_shifts": "The blank only adds HfO₂ to HfO₂, which should shift nothing, yet its vacuum step lies 0.26 ± 0.05 V from that of the stack with no layer, for an unknown cause. So the zero of these shifts is unsure by about that much, and those from the blank were mostly more negative than the measured ones. This layer's mean shift is negative from the blank and positive from the stack with no layer, so the calculation doesn't show which way it moves a threshold.", "threshold_shift_of_all_cells_V": {"mean": -0.254, "standard_error": 0.106, "cells": 126, "mean_from_the_stack_with_no_layer": 0.026}, "r2SCAN": {"vacuum_step_hafnia_less_silica_eV": -2.153, "slab_gap_eV": 4.02, "highest_filled_state_shares": {"O": 0.95, "Si": 0.0, "Hf": 0.02, "Be": 0.0, "P": 0.03}, "lowest_empty_state_shares": {"O": 0.42, "Si": 0.0, "Hf": 0.58, "Be": 0.0, "P": 0.0}, "threshold_shift_V": 1.062, "largest_force_left_eV_per_angstrom": 0.057, "dopants": {"Be": {"effective_coordination_number": 3.16, "oxygen_bond_angstrom": 1.59, "share_of_its_oxygens_on_Si": 0.08, "share_of_its_oxygens_on_Hf": 0.46}, "P": {"effective_coordination_number": 3.91, "oxygen_bond_angstrom": 1.542, "share_of_its_oxygens_on_Si": 0.0, "share_of_its_oxygens_on_Hf": 0.5}}, "Si_O_Si_bridges": 47, "oxygens_on_one_Si": 2, "O_O_bonds": 0}, "structure_from_the_learned_potentials": {"cell_angstrom": [10.5, 10.5, 29.0], "elements": "O O O Si O O Si Si O O O O O O Si O O Si Si O O O Si O O Si Si Si Si O O O Si Si O O O O O O O O O Si O Si O O O O O O Si Si Si O Si O Si O Si O O Si O Si Si O O O O O O O Hf Hf O O O Hf O O O Hf O Hf Hf O O O O Hf O Hf O O Hf O Hf O Hf O O Hf O Hf O O O O O O Hf O O O O Hf Hf Hf O O O O O Hf O Hf O O O Hf Hf Hf O O Hf O Hf O O O O O O O Be P O O O Be Be O O P P O O O Be O O O P O", "tags": "0101010001001100011110011111000000101000011100110011001110000000111100112121111221111222211111112111122221221222211122112221111212112112212211211111111111111111111111", "positions_angstrom": [[1.491, 1.993, 8.742], [2.273, 4.22, 10.298], [9.067, 2.102, 5.236], [4.885, 9.105, 11.532], [9.126, 8.83, 7.394], [2.633, 6.061, 12.11], [10.117, 4.784, 8.118], [3.852, 3.66, 6.405], [1.049, 8.034, 7.461], [5.043, 8.385, 10.096], [8.272, 7.332, 5.394], [5.706, 0.946, 7.963], [7.474, 2.152, 9.65], [0.211, 10.182, 8.819], [5.2, 6.271, 7.02], [8.322, 10.027, 5.199], [3.523, 3.583, 7.965], [0.722, 0.913, 9.684], [2.094, 4.555, 11.901], [0.493, 4.476, 12.119], [8.93, 8.979, 11.651], [2.605, 4.09, 5.493], [10.39, 8.672, 8.396], [1.794, 0.293, 10.722], [9.221, 6.313, 11.645], [8.509, 2.112, 10.909], [7.64, 9.907, 11.357], [9.67, 4.787, 11.278], [1.323, 4.971, 5.867], [8.034, 4.657, 5.59], [4.728, 7.453, 6.014], [4.507, 6.543, 8.467], [7.152, 0.854, 8.714], [3.943, 8.838, 6.31], [2.556, 7.666, 10.002], [4.949, 4.838, 6.315], [10.011, 4.731, 9.694], [9.481, 3.463, 7.414], [6.614, 1.457, 5.517], [8.233, 0.871, 7.495], [0.058, 4.29, 5.128], [7.349, 10.092, 9.743], [2.693, 1.148, 12.917], [3.882, 7.875, 9.106], [1.112, 4.947, 7.496], [1.286, 8.006, 5.848], [9.992, 1.656, 10.428], [3.568, 2.159, 10.347], [4.82, 10.1, 5.883], [6.773, 6.34, 7.281], [8.584, 3.6, 11.564], [10.088, 7.74, 9.657], [9.26, 3.594, 5.797], [5.319, 1.043, 6.373], [2.709, 3.022, 9.269], [3.631, 8.4, 12.314], [3.125, 0.977, 11.378], [9.29, 6.03, 7.478], [9.034, 8.709, 5.769], [0.013, 8.662, 5.12], [8.076, 6.075, 6.397], [2.578, 8.879, 5.46], [1.52, 6.485, 5.37], [8.101, 0.973, 5.872], [6.402, 9.165, 12.118], [2.399, 7.564, 11.626], [9.902, 7.752, 11.263], [0.86, 7.98, 11.958], [3.565, 8.89, 7.889], [4.25, 2.17, 5.977], [4.47, 0.12, 11.3], [7.959, 0.926, 11.912], [6.918, 5.353, 23.174], [3.428, 0.498, 19.028], [4.206, 5.59, 23.274], [4.569, 9.217, 19.453], [10.265, 3.644, 19.046], [3.349, 9.462, 21.111], [3.061, 4.437, 17.942], [4.323, 1.688, 23.313], [8.23, 0.239, 23.316], [9.28, 4.628, 14.65], [1.685, 2.049, 18.045], [9.663, 8.812, 19.555], [3.996, 1.559, 15.482], [6.988, 7.281, 22.487], [1.424, 3.546, 21.704], [5.285, 7.303, 23.706], [0.004, 3.471, 23.293], [5.189, 7.068, 19.159], [1.541, 0.366, 15.924], [1.989, 1.824, 14.606], [10.036, 3.058, 16.392], [1.875, 10.262, 17.735], [8.467, 1.281, 20.876], [2.144, 3.645, 15.571], [9.581, 9.061, 23.109], [5.478, 2.069, 17.893], [1.13, 3.945, 17.373], [0.018, 7.169, 20.172], [9.724, 1.656, 19.298], [8.047, 8.039, 23.88], [8.333, 6.163, 21.342], [9.196, 5.09, 22.867], [5.713, 1.937, 21.88], [3.651, 2.514, 18.745], [2.737, 2.097, 22.231], [4.916, 5.378, 21.459], [0.655, 10.368, 19.525], [2.352, 5.003, 22.71], [3.001, 10.48, 23.473], [8.505, 8.994, 21.398], [6.408, 3.859, 21.725], [8.196, 7.634, 18.941], [5.196, 3.763, 19.674], [2.749, 3.678, 20.224], [10.28, 6.75, 23.353], [4.196, 8.917, 22.943], [6.684, 7.054, 17.842], [6.885, 0.495, 17.954], [4.654, 3.638, 23.788], [5.514, 10.498, 23.433], [8.041, 3.278, 22.772], [2.774, 3.775, 13.144], [3.419, 8.919, 17.679], [9.324, 5.55, 19.573], [7.692, 3.997, 20.188], [9.408, 1.782, 22.65], [7.888, 5.352, 18.036], [0.228, 0.333, 23.26], [2.586, 6.632, 20.369], [6.763, 3.69, 18.391], [6.85, 0.098, 21.807], [3.845, 5.463, 19.587], [0.137, 5.851, 17.803], [2.899, 7.331, 23.169], [1.71, 0.201, 21.74], [6.084, 0.055, 19.783], [1.316, 6.808, 21.962], [5.821, 8.752, 21.54], [0.403, 1.816, 21.122], [0.033, 4.997, 21.29], [0.858, 8.777, 22.076], [8.773, 10.403, 18.472], [4.63, 9.642, 15.255], [4.454, 5.114, 14.83], [4.627, 8.729, 16.552], [5.085, 0.575, 15.078], [6.913, 5.825, 15.177], [8.061, 2.202, 18.156], [9.16, 6.993, 16.126], [7.088, 1.435, 14.56], [3.103, 4.365, 14.543], [5.983, 9.086, 17.639], [0.072, 2.436, 14.067], [9.523, 3.14, 14.938], [5.478, 5.742, 15.719], [5.157, 7.197, 16.185], [5.785, 1.021, 13.776], [1.222, 6.854, 15.799], [8.503, 5.798, 15.297], [6.478, 0.713, 15.917], [8.191, 2.397, 14.791], [0.243, 8.413, 17.61], [0.116, 7.074, 16.746], [5.612, 5.056, 17.126]]}, "structure_after_r2SCAN": {"cell_angstrom": [10.5, 10.5, 29.0], "elements": "O O O Si O O Si Si O O O O O O Si O O Si Si O O O Si O O Si Si Si Si O O O Si Si O O O O O O O O O Si O Si O O O O O O Si Si Si O Si O Si O Si O O Si O Si Si O O O O O O O Hf Hf O O O Hf O O O Hf O Hf Hf O O O O Hf O Hf O O Hf O Hf O Hf O O Hf O Hf O O O O O O Hf O O O O Hf Hf Hf O O O O O Hf O Hf O O O Hf Hf Hf O O Hf O Hf O O O O O O O Be P O O O Be Be O O P P O O O Be O O O P O", "tags": "0101010001001100011110011111000000101000011100110011001110000000111100112121111221111222211111112111122221221222211122112221111212112112212211211111111111111111111111", "positions_angstrom": [[1.491, 1.993, 8.742], [2.269, 4.262, 10.217], [9.067, 2.102, 5.236], [4.905, 9.121, 11.511], [9.126, 8.83, 7.394], [2.705, 6.104, 12.059], [10.117, 4.784, 8.118], [3.852, 3.66, 6.405], [1.049, 8.034, 7.461], [5.067, 8.354, 10.103], [8.272, 7.332, 5.394], [5.706, 0.946, 7.963], [7.498, 2.152, 9.652], [0.203, 10.18, 8.828], [5.2, 6.271, 7.02], [8.322, 10.027, 5.199], [3.523, 3.583, 7.965], [0.736, 0.906, 9.679], [2.131, 4.621, 11.8], [0.542, 4.582, 12.068], [8.941, 8.996, 11.658], [2.605, 4.09, 5.493], [10.39, 8.672, 8.396], [1.838, 0.292, 10.688], [9.197, 6.335, 11.64], [8.54, 2.122, 10.904], [7.653, 9.927, 11.362], [9.678, 4.82, 11.27], [1.323, 4.971, 5.867], [8.034, 4.657, 5.59], [4.728, 7.453, 6.014], [4.507, 6.543, 8.467], [7.152, 0.854, 8.714], [3.943, 8.838, 6.31], [2.558, 7.714, 9.996], [4.949, 4.838, 6.315], [10.001, 4.736, 9.69], [9.481, 3.463, 7.414], [6.614, 1.457, 5.517], [8.233, 0.871, 7.495], [0.058, 4.29, 5.128], [7.356, 10.099, 9.753], [2.774, 1.183, 12.836], [3.895, 7.879, 9.104], [1.112, 4.947, 7.496], [1.286, 8.006, 5.848], [10.023, 1.654, 10.447], [3.589, 2.199, 10.306], [4.82, 10.1, 5.883], [6.773, 6.34, 7.281], [8.627, 3.606, 11.573], [10.094, 7.745, 9.662], [9.26, 3.594, 5.797], [5.319, 1.043, 6.373], [2.701, 3.031, 9.239], [3.628, 8.469, 12.302], [3.18, 0.99, 11.3], [9.29, 6.03, 7.478], [9.034, 8.709, 5.769], [0.013, 8.662, 5.12], [8.076, 6.075, 6.397], [2.578, 8.879, 5.46], [1.52, 6.485, 5.37], [8.101, 0.973, 5.872], [6.407, 9.207, 12.135], [2.409, 7.614, 11.616], [9.903, 7.764, 11.263], [0.86, 7.973, 11.965], [3.565, 8.89, 7.889], [4.25, 2.17, 5.977], [4.518, 0.128, 11.188], [7.991, 0.943, 11.928], [6.971, 5.626, 22.87], [3.488, 0.767, 18.743], [4.259, 5.863, 22.97], [4.635, 9.491, 19.16], [10.309, 3.941, 18.788], [3.404, 9.728, 20.81], [3.097, 4.72, 17.664], [4.376, 1.96, 23.009], [8.283, 0.511, 23.012], [9.357, 4.848, 14.412], [1.698, 2.323, 17.809], [9.713, 9.085, 19.262], [4.048, 1.873, 15.311], [7.041, 7.553, 22.183], [1.477, 3.819, 21.4], [5.338, 7.576, 23.403], [0.057, 3.743, 22.989], [5.261, 7.35, 18.866], [1.584, 0.608, 15.71], [2.041, 2.055, 14.401], [10.066, 3.289, 16.173], [1.924, 10.475, 17.481], [8.529, 1.545, 20.577], [2.169, 3.908, 15.356], [9.634, 9.333, 22.805], [5.548, 2.328, 17.628], [1.167, 4.229, 17.116], [0.068, 7.439, 19.865], [9.805, 1.933, 18.984], [8.1, 8.311, 23.576], [8.386, 6.436, 21.039], [9.249, 5.363, 22.563], [5.766, 2.21, 21.576], [3.696, 2.785, 18.441], [2.79, 2.369, 21.928], [4.969, 5.65, 21.155], [0.727, 10.612, 19.278], [2.405, 5.275, 22.407], [3.054, 10.752, 23.169], [8.558, 9.266, 21.094], [6.461, 4.131, 21.421], [8.246, 7.937, 18.621], [5.246, 4.038, 19.372], [2.819, 3.943, 19.936], [10.332, 7.023, 23.049], [4.249, 9.19, 22.639], [6.739, 7.344, 17.53], [6.965, 0.774, 17.658], [4.706, 3.91, 23.484], [5.567, 10.77, 23.129], [8.094, 3.55, 22.468], [2.847, 3.804, 13.002], [3.489, 9.166, 17.393], [9.377, 5.824, 19.276], [7.738, 4.279, 19.89], [9.46, 2.055, 22.346], [7.929, 5.639, 17.745], [0.281, 0.605, 22.957], [2.643, 6.903, 20.064], [6.813, 3.968, 18.101], [6.903, 0.37, 21.504], [3.909, 5.745, 19.278], [0.179, 6.129, 17.497], [2.952, 7.603, 22.865], [1.763, 0.473, 21.436], [6.161, 0.316, 19.479], [1.369, 7.08, 21.658], [5.874, 9.024, 21.236], [0.457, 2.093, 20.821], [0.088, 5.278, 20.996], [0.911, 9.049, 21.772], [8.872, 10.693, 18.146], [4.652, 9.96, 14.98], [4.491, 5.37, 14.564], [4.695, 9.015, 16.255], [5.113, 0.894, 14.829], [6.971, 6.018, 14.893], [8.114, 2.484, 17.906], [9.218, 7.252, 15.817], [7.126, 1.686, 14.254], [3.175, 4.552, 14.341], [6.032, 9.372, 17.324], [0.112, 2.616, 13.872], [9.564, 3.356, 14.714], [5.533, 6.005, 15.427], [5.25, 7.484, 15.837], [5.763, 1.378, 13.521], [1.284, 7.143, 15.497], [8.566, 6.036, 15.013], [6.531, 0.982, 15.626], [8.222, 2.645, 14.546], [0.29, 8.677, 17.314], [0.17, 7.347, 16.436], [5.634, 5.352, 16.852]]}, "run_times": ["melt and quench of 2 cells with the learned potential PET-MAD, 64 runs (166 atoms): 2,256 to 5,092 s each on 4 vCPUs (AMD EPYC, Intel Xeon).", "r²SCAN relaxation, 126 runs (166 atoms): 120 to 810 s each on 16 vCPUs (AMD EPYC, Intel Xeon).", "HSE06 single point, 4 runs (166 atoms): 592 to 668 s each on 16 vCPUs (AMD EPYC, Intel Xeon)."]}